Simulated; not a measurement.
{"formula": "Tm2CdS4", "space_group": "Fd-3m", "property": "a U for most anions' p and metals' d shells, and the gap", "method": {"name": "ACBN0, starting from the crystal as relaxed in r²SCAN", "program": "Octopus 16.4; Quantum ESPRESSO 7.5", "run_in": "PBEsol+U by ACBN0", "as_run": ["Octopus calculated a U, less its J, for each shell below, from its own orbitals and occupations by ACBN0, self-consistently in PBEsol, without spin or spin–orbit coupling and with no atom moved."], "by_quantity": ["band gap: PBEsol with ACBN0's U's"], "in_general": "ACBN0 gives most anions' p shells and most metals' filled or filling d shells a U, from their Hartree–Fock energy, self-consistently in PBEsol without spin–orbit coupling. Its orbitals aren't orthogonalised, which can change gaps by 1 eV. A magnet starts from its ground state's order, and its orbitals' states aren't searched. On 67 crystals, four magnetic, our tests missed measured gaps by 0.5 eV on average, and by up to 2.4. Octopus calculates the U's and the bands, and Quantum ESPRESSO checks the gap with the same U's. Our own scripts read the gaps from them.", "caveats": ["Our PAW files hold the 4f electrons of Tm in the core, as those of a trivalent ion, so its 4f moments and levels are left out unless a method treats that shell by name."]}, "notes": ["Octopus calculated a U, less its J, for each shell below, from its own orbitals and occupations by ACBN0, self-consistently in PBEsol, without spin or spin–orbit coupling and with no atom moved.", "Hubbard U: Cd 4d 6.72 and S 3p 5.03 eV. No other shell gets one. A state counts towards a U by its share on that shell, so the U is smaller, often by half, where the shell's band mixes with another.", "The band edges were sought on the k-mesh, and at the ground state's own edges and nearest valleys.", "The 4f electrons of Tm are held in the core, so their levels are left out of the gap.", "The pseudopotential of Tm was made with PBE."], "structure": {"origin_choice": 2, "cell": {"a": 11.113}, "sites": [["Tm", "16c", 0, 0, 0], ["Cd", "8b", 0.375, 0.375, 0.375], ["S", "32e", 0.2422, 0.2422, 0.2422]], "relaxed_in": "r²SCAN", "starting_structure": "a calculated one from the Materials Project"}, "values": {"band_gap_by_ACBN0_in_eV": 2.41, "mean_U_of_the_most_electronegative_anion's_p_shell_by_ACBN0_in_eV": 5.0}, "notes_on_the_results": {"notes": ["Band gap: those U's give 2.41 eV (Quantum ESPRESSO, which checks it, gives 2.45 eV). It is direct. In plain PBEsol, on the same structure, the gap is 1.01 eV."]}, "run_times": {"this_calculation": ["Octopus, PBEsol ACBN0 self-consistent DFT+U ground state with a second run without U (14 atoms, 2×2×2 k-mesh, 46×46×46 real-space grid): 23 min on 16 vCPUs (AMD EPYC)."]}}